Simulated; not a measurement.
{"formula": "Tl2MnCrBr6", "space_group": "I4/m", "property": "magnetic ground state among collinear orders", "method": {"name": "r²SCAN+U+rVV10 (U = 1.7 eV on Mn and 1 eV on Cr)", "program": "dft", "known_error": "On oxides and halides with a U in our tests, it told rightly whether a magnet has a net moment or is an antiferromagnet in 158 of 184, missed measured ordered moments by 0.3 μB on average, and gave an order to 10 of 11 that really have none. Its competing phases and elements may have used any of our builds. Put on one zero, their energies agreed within 0.13 meV per atom in nine of ten, but about one magnetic run in fifty ended in another state."}, "notes": ["The moments are spins alone, and a site's is that within a sphere whose radius is about 0.4 of its atom's shortest bond.", "The values with spin–orbit coupling rest on a further run, with no atom moved and the spins started along c. All the others leave it out.", "In our tests on five chlorides and bromides, the gap in r²SCAN with a U was up to 1.5 eV too narrow.", "With a U, an order of the d orbitals can distort a crystal far more than it really does."], "caution": "Some of these results are doubtful; see the notes after them.", "values": {"magnetic_order": "antiferromagnetic", "kind_of_order_is_decided_in_this_method": true, "net_moment_μB_per_formula_unit": 0.0, "site_moments_μB": {"Mn": [4.5, -4.5], "Cr": [3.59, -3.59]}, "with_spin_orbit": {"sizes_of_spin_moments_μB": {"Mn": 4.5, "Cr": 3.59}}, "without_it_on_the_same_k_points": {"sizes_of_spin_moments_μB": {"Mn": 4.5, "Cr": 3.59}}, "list_of_orders": [{"order": "the ground state's order (spins opposed in none of the Cr–Mn pairs at 5.07 Å and all at 5.60 Å)", "energy_meV_per_magnetic_atom": -6.4}, {"order": "parallel spins", "energy_meV_per_magnetic_atom": 0}, {"order": "spins opposed in half of the Cr–Mn pairs at 5.07 Å and all at 5.60 Å", "energy_meV_per_magnetic_atom": 7.7}, {"order": "spins opposed in half of the Cr–Mn pairs at 5.07 Å and half at 5.60 Å", "energy_meV_per_magnetic_atom": 10.8}, {"order": "Cr opposed to Mn (spins opposed in all of the Cr–Mn pairs at 5.07 Å and all at 5.60 Å)", "energy_meV_per_magnetic_atom": 20}]}, "structure": {"cell": {"a": 7.151, "c": 11.214}, "sites": [["Tl", "4d", 0, 0.5, 0.25], ["Mn", "2a", 0, 0, 0], ["Cr", "2b", 0, 0, 0.5], ["Br", "4e", 0, 0, 0.2362], ["Br", "8h", 0.194, 0.3199, 0]], "relaxed_in": "r²SCAN+U+rVV10 (U = 1.7 eV on Mn and 1 eV on Cr)", "starting_structure": "a calculated one from the Alexandria database"}, "ground_state": {"method": "r²SCAN+U+rVV10", "program": "dft", "energy_above_hull_meV_per_atom": 33}, "notes_on_the_results": {"notes": ["By their coarse meshes of k-points, the list's energies can be several meV off.", "The crystal's relaxation began in space group R-3 with 10 atoms in the primitive cell, and didn't keep that symmetry, though it ended within 0.03 Å of some that it had lacked.", "Spins are parallel out to 5.06 Å, and opposed in all of the Cr–Mn pairs at 5.61 Å and in none of the Cr–Cr pairs at 7.15 Å. The spins form alternating (001) layers, 5.6 Å apart. The pairs that Br bridges at over 140° are Cr–Br–Mn at 5.06 Å (152°), all parallel; and Cr–Br–Mn at 5.61 Å (180°), all opposed.", "This is the lowest state found from seven collinear starts. The list's distances and energies, per Mn or Cr atom, are from rougher runs with fewer k-points, on the structure relaxed from parallel spins. With the two compared states relaxed and with the full k-points, this state lies 6.7 meV per Mn or Cr atom below parallel spins. The list leaves out further states, from +15.7 up.", "The electrons with a U may settle in several states, and this is the lowest that a search found in this cell. The orbitals with a U have less symmetry than the starting structure, and the atoms were free to follow. A run that starts from free atoms' orbitals, with high parallel spins, ends instead in a metal. That lies 4 meV per atom above the lowest state that a search of the orbitals finds, with both on a starting guess that a learned potential had relaxed and DFT hadn't."]}}